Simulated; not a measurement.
{"formula": "Hf2BBi", "space_group": "R-3m", "property": "relaxed structure and formation energy", "method": {"name": "r²SCAN", "program": "dft", "known_error": "On compounds other than oxides and halides in our tests, it missed measured formation enthalpies by 0.06 eV per atom and volumes by 1.6% on average. Its competing phases and elements may have used any of our builds. Put on one zero, their energies agreed within 0.13 meV per atom in nine of ten, but about one magnetic run in fifty ended in another state."}, "notes": ["A learned potential took the relaxation's first steps, and DFT finished it. No distortion of lower symmetry was looked for, except any that an order of spins or orbitals brings, so the crystal may be unstable against one.", "The values with spin–orbit coupling rest on a further run, with no atom moved. All the others leave it out.", "The hull is built from a list of measured and predicted phases of these elements, in the same method. Most of those were relaxed by a learned potential and then loosely by DFT, which in a few left the potential's cell as it was.", "In our tests the cohesive energies of 22 transition metals missed by 0.4 eV per atom on average, and a compound carries its elements' errors in proportion.", "Without spin–orbit coupling, which lowers free atoms of Tl, Pb, Bi and Po, the cohesive energy is too high.", "The states at the Fermi level are averaged over about 0.1 eV."], "values": {"formation_energy_eV_per_atom": -0.517, "energy_above_hull_meV_per_atom": 47, "cohesive_energy_eV_per_atom": 5.82, "band_gap_eV": 0.0, "states_at_fermi_level_per_eV_per_atom": 0.57, "unenhanced_sommerfeld_coefficient_mJ_per_K2_per_mol_of_atoms": 1.35, "density_g_per_cm3": 12.34, "volume_Å3_per_atom": 19.41, "magnetic_order": "none", "formation_energy_with_spin_orbit_eV_per_atom": -0.509, "band_gap_with_spin_orbit_eV": 0.0, "states_at_fermi_level_with_spin_orbit_per_eV_per_atom": 0.57, "dimensions_of_bonding": 3, "is_polar": false, "nearest_neighbours_Å": {"Hf–B": 2.37, "Hf–Bi": 3.14}, "neighbours": {"Hf": "3 B at 2.37 Å, 3 Bi at 3.14 Å and 9 Hf (3 at 3.16 and 6 at 3.53 Å)", "B": "6 Hf at 2.37 Å [BHf₆ octahedron, angles 84 to 96°]", "Bi": "6 Hf at 3.14 Å and 6 Bi at 3.53 Å [cuboctahedron]"}, "lowest_mixture_of_other_formulas": [{"formula": "HfB2", "space_group": "P6/mmm", "share_of_atoms": 0.375, "formation_energy_eV_per_atom": -1.07, "structure_is_from": "the Materials Project"}, {"formula": "Hf2Bi", "space_group": "C2/m", "share_of_atoms": 0.375, "formation_energy_eV_per_atom": -0.212, "structure_is_from": "the Materials Project"}, {"formula": "HfBi", "space_group": "Cmcm", "share_of_atoms": 0.25, "formation_energy_eV_per_atom": -0.25, "structure_is_from": "the Materials Project"}], "energy_above_that_mixture_meV_per_atom": 26}, "structure": {"cell": {"a": 3.532, "c": 21.553}, "sites": [["Hf", "6c", 0, 0, 0.2772], ["B", "3a", 0, 0, 0], ["Bi", "3b", 0, 0, 0.5]], "relaxed_in": "r²SCAN", "before_relaxation": {"source": "a calculated one from the Alexandria database", "space_group": "R-3m", "cell": {"a": 3.536, "c": 21.825}, "sites": [["Hf", "6c", 0, 0, 0.2779], ["B", "3a", 0, 0, 0], ["Bi", "3b", 0, 0, 0.5]]}}, "notes_on_the_results": {"notes": ["The formation energy is relative to hcp Hf, α-rhombohedral B and rhombohedral Bi.", "The crystal lies 47 meV per atom above another structure of this formula, one from OQMD in space group P6_3/mmc. That structure has a formation energy of −0.564 eV per atom and 19.2 Å³ per atom, and is listed with 8 atoms in its primitive cell. On its own mesh of k-points, that structure's gap is zero in r²SCAN.", "No lower state came from starting with parallel or opposed spins."]}, "run_times": {"relaxation_and_ground_state": ["The learned potential PET-MAD, first guess at the structure, which DFT may not use (4 atoms): 12 s on 4 vCPUs (AMD EPYC).", "r²SCAN single point, 8 runs: from 7 s (4 atoms, 400 k-points, spin-polarised, light settings) to 71 s (8 atoms, 200 k-points, spin-polarised, light settings) on 4 vCPUs (Intel Xeon), summing to 2.7 min.", "r²SCAN relaxation (4 atoms, 578 k-points, 8 steps): 20 s on 4 vCPUs (Intel Xeon).", "r²SCAN relaxation (4 atoms, 2,700 k-points, 6 steps): 13 s on 16 vCPUs (Intel Xeon).", "r²SCAN single point with band energies (4 atoms, 722 k-points, bands at 267 k-points): 25 s on 4 vCPUs (Intel Xeon).", "r²SCAN single point with density of states (4 atoms, 2,048 k-points): 31 s on 4 vCPUs (Intel Xeon).", "r²SCAN+SOC single point with density of states (4 atoms, 2,048 k-points): 12 s on 16 vCPUs (AMD EPYC).", "Together these used 23 vCPU-minutes."]}}